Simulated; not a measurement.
{"formula": "Ba2InSbSe5", "space_group": "Cmc2_1", "property": "Raman spectrum", "method": {"name": "harmonic modes at Γ, from force constants by displacements in r²SCAN+rVV10, and Born charges and Raman tensors by perturbation theory in r²SCAN, with Placzek's formula for a powder's areas at 532 nm and 300 K, off resonance", "program": "The DFT code, with our own scripts for the modes, their symmetries and their areas", "known_error": "In our tests on 40 insulators, half of 110 measured Raman lines were met within 1.4%, and nine in ten within 7%; none of those crystals had an imaginary mode at Γ."}, "notes": ["Strongest means of largest area. Widths aren't calculated, and a narrow line may stand taller.", "A mode whose frequency is imaginary or zero has no Raman strength.", "Only a few kinds of bond are examined in naming a mode's motion, so it may also stretch others.", "Polar modes are given at their transverse frequencies, with only the Raman area that is scattered within about 15 cm⁻¹ of those. Their longitudinal and oblique waves scatter at other frequencies, and are left out of the lines, the total and the shares.", "A negative frequency is an imaginary one.", "Stability away from Γ wasn't calculated.", "The values leave out spin–orbit coupling.", "The remaining notes are on the crystal's structure and ground state.", "Without spin–orbit coupling, a narrow gap in r²SCAN+rVV10 of a compound of Sb, Te, Hg or Tl can be too wide as well as too narrow."], "caution": "Some of these results are doubtful; see the notes after them.", "structure": {"cell": {"a": 4.304, "b": 19.022, "c": 13.157}, "sites": [["Ba", "4a", 0, 0.1134, 0], ["Ba", "4a", 0, 0.1297, 0.3788], ["In", "4a", 0, 0.4393, 0.2418], ["Sb", "4a", 0, 0.218, 0.6658], ["Se", "4a", 0, 0.0439, 0.6306], ["Se", "4a", 0, 0.2836, 0.0252], ["Se", "4a", 0, 0.3104, 0.3213], ["Se", "4a", 0, 0.3545, 0.687], ["Se", "4a", 0, 0.4963, 0.9121]], "relaxed_in": "r²SCAN+rVV10", "starting_structure": "a measured one from the Crystallography Open Database"}, "values": {"lines_allowed_by_symmetry": 51, "strongest_line_cm-1": null, "strongest_line_percent_of_area": null, "strongest_line_efficiency_1e-9_per_cm_per_sr": null, "total_efficiency_1e-9_per_cm_per_sr": null, "lines": [{"frequency_cm-1": -34, "symmetry": "B1", "area_percent_of_strongest": null, "kinetic_energy_and_motion": "Sb 66%, Se 33%; stretches Sb–Se"}, {"frequency_cm-1": -21, "symmetry": "A2", "area_percent_of_strongest": null, "kinetic_energy_and_motion": "Sb 82%; stretches Sb–Se"}, {"frequency_cm-1": 34, "symmetry": "A1", "area_percent_of_strongest": null, "kinetic_energy_and_motion": "Se 51%, Ba 19%, Sb 16%"}, {"frequency_cm-1": 42, "symmetry": "A1", "area_percent_of_strongest": null, "kinetic_energy_and_motion": "Ba 48%, Se 31%, In 20%"}, {"frequency_cm-1": 46, "symmetry": "B2", "area_percent_of_strongest": null, "kinetic_energy_and_motion": "Ba 51%, Se 31%"}, {"frequency_cm-1": 50, "symmetry": "A2", "area_percent_of_strongest": null, "kinetic_energy_and_motion": "Se 51%, In 42%"}, {"frequency_cm-1": 55, "symmetry": "A2", "area_percent_of_strongest": null, "kinetic_energy_and_motion": "Ba 64%, Se 30%"}, {"frequency_cm-1": 55, "symmetry": "B1", "area_percent_of_strongest": null, "kinetic_energy_and_motion": "In 47%, Se 34%, Ba 18%"}, {"frequency_cm-1": 57, "symmetry": "B2", "area_percent_of_strongest": null, "kinetic_energy_and_motion": "Se 49%, In 31%"}, {"frequency_cm-1": 57, "symmetry": "A1", "area_percent_of_strongest": null, "kinetic_energy_and_motion": "Se 41%, In 28%, Ba 24%"}, {"frequency_cm-1": 64, "symmetry": "B2", "area_percent_of_strongest": null, "kinetic_energy_and_motion": "Ba 48%, Se 32%, Sb 18%"}, {"frequency_cm-1": 64, "symmetry": "A2", "area_percent_of_strongest": null, "kinetic_energy_and_motion": "Ba 52%, Se 25%"}, {"frequency_cm-1": 66, "symmetry": "B1", "area_percent_of_strongest": null, "kinetic_energy_and_motion": "Se 62%, Ba 18%, Sb 17%"}, {"frequency_cm-1": 67, "symmetry": "A1", "area_percent_of_strongest": null, "kinetic_energy_and_motion": "Se 62%, Ba 22%"}, {"frequency_cm-1": 72, "symmetry": "A1", "area_percent_of_strongest": null, "kinetic_energy_and_motion": "Ba 52%, Se 23%, Sb 20%"}, {"frequency_cm-1": 73, "symmetry": "B2", "area_percent_of_strongest": null, "kinetic_energy_and_motion": "Se 43%, Ba 31%, In 23%"}, {"frequency_cm-1": 74, "symmetry": "A2", "area_percent_of_strongest": null, "kinetic_energy_and_motion": "Se 70%, Ba 24%"}, {"frequency_cm-1": 75, "symmetry": "B2", "area_percent_of_strongest": null, "kinetic_energy_and_motion": "Se 47%, In 30%"}, {"frequency_cm-1": 78, "symmetry": "B1", "area_percent_of_strongest": null, "kinetic_energy_and_motion": "Ba 95%"}, {"frequency_cm-1": 83, "symmetry": "B2", "area_percent_of_strongest": null, "kinetic_energy_and_motion": "Ba 52%, Sb 24%, Se 23%"}, {"frequency_cm-1": 87, "symmetry": "A1", "area_percent_of_strongest": null, "kinetic_energy_and_motion": "Se 64%, Ba 23%"}, {"frequency_cm-1": 95, "symmetry": "A1", "area_percent_of_strongest": null, "kinetic_energy_and_motion": "Ba 56%, Se 27%"}, {"frequency_cm-1": 97, "symmetry": "B2", "area_percent_of_strongest": null, "kinetic_energy_and_motion": "Se 52%, Ba 32%"}, {"frequency_cm-1": 107, "symmetry": "B1", "area_percent_of_strongest": null, "kinetic_energy_and_motion": "Se 97%"}, {"frequency_cm-1": 107, "symmetry": "A1", "area_percent_of_strongest": null, "kinetic_energy_and_motion": "Ba 49%, Se 39%"}, {"frequency_cm-1": 108, "symmetry": "B2", "area_percent_of_strongest": null, "kinetic_energy_and_motion": "Se 52%, Ba 41%"}, {"frequency_cm-1": 115, "symmetry": "A2", "area_percent_of_strongest": null, "kinetic_energy_and_motion": "Se 76%, Ba 22%"}, {"frequency_cm-1": 117, "symmetry": "B2", "area_percent_of_strongest": null, "kinetic_energy_and_motion": "Se 78%, Ba 20%"}, {"frequency_cm-1": 118, "symmetry": "A2", "area_percent_of_strongest": null, "kinetic_energy_and_motion": "Se 81%, Ba 18%"}, {"frequency_cm-1": 119, "symmetry": "A1", "area_percent_of_strongest": null, "kinetic_energy_and_motion": "Se 71%, Ba 25%"}, {"frequency_cm-1": 122, "symmetry": "B2", "area_percent_of_strongest": null, "kinetic_energy_and_motion": "Se 61%, Ba 27%"}, {"frequency_cm-1": 124, "symmetry": "B1", "area_percent_of_strongest": null, "kinetic_energy_and_motion": "Se 67%, Ba 32%"}, {"frequency_cm-1": 132, "symmetry": "A1", "area_percent_of_strongest": null, "kinetic_energy_and_motion": "Se 45%, Ba 32%, Sb 21%"}, {"frequency_cm-1": 133, "symmetry": "A2", "area_percent_of_strongest": null, "kinetic_energy_and_motion": "Se 89%; stretches Sb–Se"}, {"frequency_cm-1": 134, "symmetry": "B1", "area_percent_of_strongest": null, "kinetic_energy_and_motion": "Se 95%; stretches Sb–Se"}, {"frequency_cm-1": 136, "symmetry": "A1", "area_percent_of_strongest": null, "kinetic_energy_and_motion": "Se 80%"}, {"frequency_cm-1": 140, "symmetry": "B2", "area_percent_of_strongest": null, "kinetic_energy_and_motion": "Se 74%, Ba 24%"}, {"frequency_cm-1": 146, "symmetry": "A1", "area_percent_of_strongest": null, "kinetic_energy_and_motion": "Se 87%"}, {"frequency_cm-1": 154, "symmetry": "B2", "area_percent_of_strongest": null, "kinetic_energy_and_motion": "Se 71%"}, {"frequency_cm-1": 156, "symmetry": "A1", "area_percent_of_strongest": null, "kinetic_energy_and_motion": "Se 73%, Sb 26%; stretches Sb–Se"}, {"frequency_cm-1": 160, "symmetry": "B2", "area_percent_of_strongest": null, "kinetic_energy_and_motion": "Se 78%"}, {"frequency_cm-1": 168, "symmetry": "B2", "area_percent_of_strongest": null, "kinetic_energy_and_motion": "Se 94%"}, {"frequency_cm-1": 170, "symmetry": "A1", "area_percent_of_strongest": null, "kinetic_energy_and_motion": "Se 91%; stretches In–Se"}, {"frequency_cm-1": 187, "symmetry": "A1", "area_percent_of_strongest": null, "kinetic_energy_and_motion": "Se 61%, In 30%; stretches In–Se"}, {"frequency_cm-1": 192, "symmetry": "B2", "area_percent_of_strongest": null, "kinetic_energy_and_motion": "Se 57%, Sb 22%, In 19%; stretches In–Se and Sb–Se"}, {"frequency_cm-1": 194, "symmetry": "B1", "area_percent_of_strongest": null, "kinetic_energy_and_motion": "Se 64%, In 36%; stretches In–Se"}, {"frequency_cm-1": 194, "symmetry": "A2", "area_percent_of_strongest": null, "kinetic_energy_and_motion": "Se 65%, In 35%; stretches In–Se"}, {"frequency_cm-1": 200, "symmetry": "B2", "area_percent_of_strongest": null, "kinetic_energy_and_motion": "Se 62%, Sb 35%; stretches Sb–Se"}, {"frequency_cm-1": 200, "symmetry": "A1", "area_percent_of_strongest": null, "kinetic_energy_and_motion": "Se 60%, Sb 33%; stretches Sb–Se"}, {"frequency_cm-1": 222, "symmetry": "A1", "area_percent_of_strongest": null, "kinetic_energy_and_motion": "Se 50%, In 48%; stretches In–Se"}, {"frequency_cm-1": 236, "symmetry": "B2", "area_percent_of_strongest": null, "kinetic_energy_and_motion": "Se 52%, In 46%; stretches In–Se"}], "optical_modes_by_where_symmetry_allows_them": {"Raman": "9A2", "Raman and infrared": "17A1 + 8B1 + 17B2"}, "mean_electronic_permittivity": 7.64}, "ground_state": {"method": "r²SCAN+rVV10", "program": "dft", "energy_above_hull_meV_per_atom": 0, "magnetic_order": "none"}, "notes_on_the_results": {"notes": ["Its lines under 50 cm⁻¹ aren't counted among the strongest, in the shares or in the efficiencies. They lie close to the laser's own line, and their areas go nearly as the inverse square of an unsure frequency. As calculated, and in percent of the strongest line above 50 cm⁻¹, those areas are 8 at 34, 8 at 42 and 3 at 46 cm⁻¹.", "By the unsettled areas, the line of largest area above 50 cm⁻¹, at 170 cm⁻¹ and of symmetry A1, has an efficiency of 2189 × 10⁻⁹ per cm and steradian, and 19% of the area of all the transverse lines above 50 cm⁻¹. Together, they have 11686 × 10⁻⁹ per cm and steradian.", "No strongest line or area counts as a value, since the structure is unstable as calculated.", "In the vibration at 170 cm⁻¹, with the largest move of an atom taken as 0.1 Å, the first-order changes of length include +0.02 to +0.11 Å for In–Se (2.55 to 2.66 Å long, and changing most at 2.66) and −0.09 to +0.03 Å for Ba–Se (3.25 to 3.69 Å long, and changing most at 3.52).", "For the three strongest lines above 50 cm⁻¹ by the unsettled areas, the sites with at least 15% of the kinetic energy are: Se3 (40%) and Se1 (38%) in the A1 line at 170 cm⁻¹; Se4 (53%) and Sb (33%) in the A1 line at 200 cm⁻¹; In (48%) and Se5 (43%) in the A1 line at 222 cm⁻¹. An element's sites are numbered in the structure's order.", "With a least direct gap of only 1.62 eV in r²SCAN+rVV10, the Raman strengths are rough, and in our test a gap of 1.2 eV gave ZnO the wrong strongest line. They grow fast as a gap narrows, so any error in the gap shows in them, and a laser of 2.33 eV that is near the real gap, or above it, gives other strengths, by resonance.", "An imaginary frequency means that in r²SCAN+rVV10 the crystal would distort along that vibration. Moving the atoms along the vibration at 34i cm⁻¹ would lower the space group to Cc."]}, "run_times": {"this_property": ["r²SCAN+rVV10 finite-difference Γ-point phonons with their ground state (18 atoms, 40 k-points): 5.5 min on 16 vCPUs (AMD EPYC).", "r²SCAN DFPT permittivity and Born charges with their ground state (18 atoms, 40 k-points, further k-points of its own for the field's response): 2.2 min on 16 vCPUs (AMD EPYC).", "r²SCAN DFPT Raman tensors and χ⁽²⁾ with their ground state (18 atoms, 20 k-points, 160-point k-mesh for the density and further k-points of its own for the field's response): 13 min on 16 vCPUs (AMD EPYC).", "Together these used 5.6 vCPU-hours."]}}